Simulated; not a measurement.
{"material": "KTaO₃/CaSnO₃ on KTaO₃(001)", "family": "junctions of perovskite oxides", "design": {"substrate": "KTaO3", "face": "001", "first": "KTaO3", "second": "CaSnO3"}, "junction": "KTaO₃/CaSnO₃ on KTaO₃(001)", "structure": "perovskite", "substrate": "KTaO₃", "face": "(001)", "method": {"program": "dft", "version": "0.2.0 for most permittivities and relaxations of superlattices", "settings": "PAW at 520 eV. Each layer is relaxed in r²SCAN as a strained bulk crystal. Its band edges are those of a dielectric-dependent hybrid, which is PBE0 with its share of exact exchange set once to the inverse of the layer's electronic permittivity in r²SCAN. r²SCAN adds the shifts from a finer k-mesh and from spin–orbit coupling. The potentials at the atoms of an r²SCAN superlattice line up the two layers, whose middles are held while the interfaces relax, and the barriers are the mean of its two interfaces'."}, "check_against_measurements": {"summary": "The barrier for holes was compared with five measured junctions (Schafranek et al., 2011; Treske et al., 2015; Baniecki et al., 2017; Kim et al., 2019; Hoffmann et al., 2026), which are too few for a verdict. Two of the five are photoemission values that their authors think 0.3 and 0.4 eV too small, and two more junctions were left out since laboratories disagree. Its mean error was 0.58 eV in a value, more than the measured values' mean size of 0.34 eV, and 0.43 eV in a change between two junctions, which beats predicting no change (0.73 eV) only through one of the five. Two barriers calculated as 1.1 eV were measured as 0.16 and 0.30 eV, and one calculated as −0.54 eV as 0.15 eV. HSE06, which hadn't been chosen beforehand, did better on the same five, with 0.37 eV in a value and 0.16 eV in a change. The barrier for electrons did worse than predicting no change, with a mean error of 1.2 eV on six junctions, whose values were derived from valence offsets and gaps, or from tunnelling fits that their authors call underestimates (Kim et al., 2017 and 2019; Cho et al., 2021). Alloys and the gaps are unchecked.", "properties": {"barrier for holes": {"bar": "missed, with too few cases, an error in a change of 0.43 eV, against a bar of 0.35 and 0.73 for predicting no change, and an error in a value of 0.58 eV, against a bar of 0.17", "least_change_taken_as_resolved": "0.75 eV"}}, "failed": {"barrier for electrons": "an error in a change of 0.83 eV, against a bar of 0.13 and 0.27 for predicting no change"}}, "warnings": "An alloy is one small ordered cell, the interfaces are undoped, and the atoms don't vibrate. Whether a layer could be grown, or would relax its strain, separate or take another structure, is untested. Each bulk layer keeps a centre of inversion, so a ferroelectric is calculated unpolarised. The superlattice's free planes can polarise. In five junctions with a titanate, barring their moves in the plane changed the r²SCAN line-up by up to 0.05 eV. Relaxed in the DFT code's r²SCAN, eleven alloys' lattice constants lay from 0.1% below to 0.8% above the interpolated ones, so an alloy's strains can be out by that much. Two B cations in equal amounts are in rock-salt order, whose gap may be far from a random alloy's. The layers share an AO plane at one interface and a BO₂ plane at the other, and the barriers are the mean of the two. Those planes leave no charge even where the cations' valences differ, so any electron gas is left out.", "definitions": "The barrier for electrons is the second layer's conduction edge less the first's, and that for holes is the first's valence edge less the second's. Of the four methods, the last is the result, and the only one that the check against measurements speaks of. The substrate only sets the lattice in the plane. Strain is positive under tension, against a lattice that in an alloy is interpolated linearly between calculated ones.", "barriers_from_the_first_layer_into_the_second_eV": {"r²SCAN": {"electrons": 0.297, "holes": 0.256}, "HSE06": {"electrons": 0.175, "holes": 0.318}, "dielectric-dependent hybrid": {"electrons": 0.286, "holes": 0.616}, "that hybrid with spin–orbit coupling": {"electrons": 0.436, "holes": 0.617}}, "calculated_alignment": "straddling (type I)", "layers": [{"material": "KTaO₃", "is_an_ordered_model_of_an_alloy": false, "strains_along_the_cell_vectors_in_the_plane_percent": [0.0, 0.0], "principal_strains_in_the_plane_percent": [0.0, 0.0], "strain_along_the_growth_percent": -0.0, "mean_bonds_A": {"Ta–O": 1.995}, "mean_B_O_B_angles_degrees": {"in the plane": 180.0, "across the plane": 180.0}, "electronic_permittivity_r2scan": 4.91, "share_of_exact_exchange": 0.204, "orbitals_of_the_edges_r2scan": {"valence": {"O 2p": 1.0}, "conduction": {"Ta 5d": 1.0}}, "gap_eV": {"r²SCAN": 2.626, "HSE06": 3.579, "dielectric-dependent hybrid": 3.922, "that hybrid with spin–orbit coupling": 3.775}, "structure_before_relaxing_A": {"symbols": ["O", "O", "O", "O", "O", "O", "O", "O", "O", "O", "O", "O", "Ta", "Ta", "Ta", "Ta", "K", "K", "K", "K"], "cell": [[5.643, 0.0, 0.0], [0.0, 5.643, 0.0], [0.0, 0.0, 7.98]], "positions": [[1.269675, 1.551825, -0.19951], [4.091175, 1.269675, 0.19951], [1.551825, 4.373325, -0.19951], [4.373325, 4.091175, 0.19951], [0.282136, 0.0, 1.995], [2.539364, 2.8215, 1.995], [1.269675, 1.551825, 4.18951], [4.091175, 1.269675, 3.79049], [1.551825, 4.373325, 4.18951], [4.373325, 4.091175, 3.79049], [-0.282136, 0.0, 5.985], [3.103636, 2.8215, 5.985], [0.0, 0.0, 0.0], [2.8215, 2.8215, 0.0], [0.0, 0.0, 3.99], [2.8215, 2.8215, 3.99], [2.8215, 0.0, 1.995], [0.0, 2.8215, 1.995], [2.8215, 0.0, 5.985], [0.0, 2.8215, 5.985]]}, "structure_after_relaxing_A": {"symbols": ["O", "O", "O", "O", "O", "O", "O", "O", "O", "O", "O", "O", "Ta", "Ta", "Ta", "Ta", "K", "K", "K", "K"], "cell": [[5.643, 0.0, 0.0], [0.0, 5.643, 0.0], [0.0, 0.0, 7.979833]], "positions": [[1.410542, 1.410984, 7.979311], [4.232042, 1.410516, 0.000522], [1.410958, 4.232484, 7.979311], [4.232458, 4.232016, 0.000522], [0.000791, -5.2e-05, 1.994958], [2.820709, 2.821448, 1.994958], [1.410542, 1.410984, 3.990439], [4.232042, 1.410516, 3.989395], [1.410958, 4.232484, 3.990439], [4.232458, 4.232016, 3.989395], [5.642209, 5.2e-05, 5.984875], [2.822291, 2.821552, 5.984875], [0.0, -0.0, 0.0], [2.8215, 2.8215, 0.0], [0.0, -0.0, 3.989917], [2.8215, 2.8215, 3.989917], [2.821659, -0.000217, 1.994958], [-0.000159, 2.821283, 1.994958], [2.821341, 0.000217, 5.984875], [0.000159, 2.821717, 5.984875]]}}, {"material": "CaSnO₃", "is_an_ordered_model_of_an_alloy": false, "strains_along_the_cell_vectors_in_the_plane_percent": [0.89, 0.89], "principal_strains_in_the_plane_percent": [0.89, 0.89], "strain_along_the_growth_percent": -0.7, "mean_bonds_A": {"Sn–O": 2.07}, "mean_B_O_B_angles_degrees": {"in the plane": 148.1, "across the plane": 144.8}, "electronic_permittivity_r2scan": 3.96, "share_of_exact_exchange": 0.253, "orbitals_of_the_edges_r2scan": {"valence": {"O 2p": 0.99}, "conduction": {"O 2s": 0.24, "O 2p": 0.232, "Sn 5s": 0.384, "Ca 3s": 0.007, "Ca 4s": 0.137}}, "gap_eV": {"r²SCAN": 3.179, "HSE06": 4.072, "dielectric-dependent hybrid": 4.824, "that hybrid with spin–orbit coupling": 4.827}, "structure_before_relaxing_A": {"symbols": ["O", "O", "O", "O", "O", "O", "O", "O", "O", "O", "O", "O", "Sn", "Sn", "Sn", "Sn", "Ca", "Ca", "Ca", "Ca"], "cell": [[5.643, 0.0, 0.0], [0.0, 5.643, 0.0], [0.0, 0.0, 7.866878]], "positions": [[1.269675, 1.551825, -0.196689], [4.091175, 1.269675, 0.196689], [1.551825, 4.373325, -0.196689], [4.373325, 4.091175, 0.196689], [0.282125, 0.0, 1.96672], [2.539375, 2.8215, 1.96672], [1.269675, 1.551825, 4.130128], [4.091175, 1.269675, 3.73675], [1.551825, 4.373325, 4.130128], [4.373325, 4.091175, 3.73675], [-0.282125, 0.0, 5.900159], [3.103625, 2.8215, 5.900159], [0.0, 0.0, 0.0], [2.8215, 2.8215, 0.0], [0.0, 0.0, 3.933439], [2.8215, 2.8215, 3.933439], [2.8215, 0.0, 1.96672], [0.0, 2.8215, 1.96672], [2.8215, 0.0, 5.900159], [0.0, 2.8215, 5.900159]]}, "structure_after_relaxing_A": {"symbols": ["O", "O", "O", "O", "O", "O", "O", "O", "O", "O", "O", "O", "Sn", "Sn", "Sn", "Sn", "Ca", "Ca", "Ca", "Ca"], "cell": [[5.643, 0.0, 0.0], [0.0, 5.643, 0.0], [0.0, 0.0, 7.853621]], "positions": [[1.133574, 1.678957, 7.433185], [3.955074, 1.142543, 0.420437], [1.687926, 4.500457, 7.433185], [4.509426, 3.964043, 0.420437], [0.583394, 0.215783, 1.963405], [2.238106, 3.037283, 1.963405], [1.133574, 1.678957, 4.347247], [3.955074, 1.142543, 3.506374], [1.687926, 4.500457, 4.347247], [4.509426, 3.964043, 3.506374], [5.059606, -0.215783, 5.890216], [3.404894, 2.605717, 5.890216], [-0.0, -0.0, 0.0], [2.8215, 2.8215, 0.0], [0.0, -0.0, 3.926811], [2.8215, 2.8215, 3.926811], [2.88432, -0.271261, 1.963405], [-0.06282, 2.550239, 1.963405], [2.75868, 0.271261, 5.890216], [0.06282, 3.092761, 5.890216]]}}], "superlattice": {"thicknesses_A": {"CaSnO₃": 21.6, "KTaO₃": 25.9}, "atoms_held": [1, 3, 6, 8, 11, 14, 17, 20, 23, 26, 29, 31, 34, 36, 39, 42, 45, 48, 51, 53, 56, 59, 63, 66, 70, 73, 76, 79, 82, 85, 89, 92, 95, 98, 102, 105, 108, 111, 115, 118], "structure_before_relaxing_A": {"symbols": ["O", "O", "O", "O", "O", "O", "O", "O", "O", "O", "O", "O", "O", "O", "O", "O", "O", "O", "O", "O", "O", "O", "O", "O", "O", "O", "O", "O", "O", "O", "O", "O", "O", "Sn", "Sn", "Sn", "Sn", "Sn", "Sn", "Sn", "Sn", "Sn", "Sn", "Sn", "Ca", "Ca", "Ca", "Ca", "Ca", "Ca", "Ca", "Ca", "Ca", "Ca", "Ca", "O", "O", "O", "O", "O", "O", "O", "O", "O", "O", "O", "O", "O", "O", "O", "O", "O", "O", "O", "O", "O", "O", "O", "O", "O", "O", "O", "O", "O", "O", "O", "O", "O", "O", "O", "O", "O", "O", "O", "Ta", "Ta", "Ta", "Ta", "Ta", "Ta", "Ta", "Ta", "Ta", "Ta", "Ta", "Ta", "Ta", "K", "K", "K", "K", "K", "K", "K", "K", "K", "K", "K", "K", "K"], "cell": [[5.643, 0.0, 0.0], [0.0, 5.643, 0.0], [0.0, 0.0, 47.531915]], "positions": [[1.133574, 1.678957, 47.111479], [1.133574, 1.678957, 7.433185], [1.133574, 1.678957, 15.286806], [3.955074, 1.142543, 8.274058], [3.955074, 1.142543, 16.127679], [1.687926, 4.500457, 47.111479], [1.687926, 4.500457, 7.433185], [1.687926, 4.500457, 15.286806], [4.509426, 3.964043, 8.274058], [4.509426, 3.964043, 16.127679], [0.583394, 0.215783, 1.963405], [0.583394, 0.215783, 9.817026], [0.583394, 0.215783, 17.670647], [2.238106, 3.037283, 1.963405], [2.238106, 3.037283, 9.817026], [2.238106, 3.037283, 17.670647], [1.133574, 1.678957, 4.347247], [1.133574, 1.678957, 12.200868], [1.133574, 1.678957, 20.054489], [3.955074, 1.142543, 3.506374], [3.955074, 1.142543, 11.359995], [3.955074, 1.142543, 19.213616], [1.687926, 4.500457, 4.347247], [1.687926, 4.500457, 12.200868], [1.687926, 4.500457, 20.054489], [4.509426, 3.964043, 3.506374], [4.509426, 3.964043, 11.359995], [4.509426, 3.964043, 19.213616], [5.059606, 5.427217, 5.890216], [5.059606, 5.427217, 13.743837], [3.404894, 2.605717, 5.890216], [3.404894, 2.605717, 13.743837], [3.404894, 2.605717, 21.597458], [-0.0, -0.0, -0.0], [-0.0, -0.0, 7.853621], [-0.0, -0.0, 15.707242], [2.8215, 2.8215, 7.853621], [2.8215, 2.8215, 15.707242], [-0.0, -0.0, 3.926811], [-0.0, -0.0, 11.780432], [-0.0, -0.0, 19.634053], [2.8215, 2.8215, 3.926811], [2.8215, 2.8215, 11.780432], [2.8215, 2.8215, 19.634053], [2.88432, 5.371739, 1.963405], [2.88432, 5.371739, 9.817026], [2.88432, 5.371739, 17.670647], [5.58018, 2.550239, 1.963405], [5.58018, 2.550239, 9.817026], [5.58018, 2.550239, 17.670647], [2.75868, 0.271261, 5.890216], [2.75868, 0.271261, 13.743837], [0.06282, 3.092761, 5.890216], [0.06282, 3.092761, 13.743837], [0.06282, 3.092761, 21.597458], [1.410542, 1.410984, 23.591894], [1.410542, 1.410984, 31.571727], [1.410542, 1.410984, 39.55156], [4.232042, 1.410516, 23.592938], [4.232042, 1.410516, 31.572771], [4.232042, 1.410516, 39.552604], [4.232042, 1.410516, 0.000522], [1.410958, 4.232484, 23.591894], [1.410958, 4.232484, 31.571727], [1.410958, 4.232484, 39.55156], [4.232458, 4.232016, 23.592938], [4.232458, 4.232016, 31.572771], [4.232458, 4.232016, 39.552604], [4.232458, 4.232016, 0.000522], [0.000791, 5.642948, 25.587374], [0.000791, 5.642948, 33.567207], [0.000791, 5.642948, 41.54704], [2.820709, 2.821448, 25.587374], [2.820709, 2.821448, 33.567207], [2.820709, 2.821448, 41.54704], [1.410542, 1.410984, 27.582855], [1.410542, 1.410984, 35.562688], [1.410542, 1.410984, 43.542521], [4.232042, 1.410516, 27.581811], [4.232042, 1.410516, 35.561644], [4.232042, 1.410516, 43.541477], [1.410958, 4.232484, 27.582855], [1.410958, 4.232484, 35.562688], [1.410958, 4.232484, 43.542521], [4.232458, 4.232016, 27.581811], [4.232458, 4.232016, 35.561644], [4.232458, 4.232016, 43.541477], [5.642209, 5.2e-05, 21.597458], [5.642209, 5.2e-05, 29.577291], [5.642209, 5.2e-05, 37.557124], [5.642209, 5.2e-05, 45.536957], [2.822291, 2.821552, 29.577291], [2.822291, 2.821552, 37.557124], [2.822291, 2.821552, 45.536957], [-0.0, -0.0, 23.592416], [-0.0, -0.0, 31.572249], [-0.0, -0.0, 39.552082], [2.8215, 2.8215, 23.592416], [2.8215, 2.8215, 31.572249], [2.8215, 2.8215, 39.552082], [2.8215, 2.8215, -0.0], [-0.0, -0.0, 27.582333], [-0.0, -0.0, 35.562166], [-0.0, -0.0, 43.541999], [2.8215, 2.8215, 27.582333], [2.8215, 2.8215, 35.562166], [2.8215, 2.8215, 43.541999], [2.821659, 5.642783, 25.587374], [2.821659, 5.642783, 33.567207], [2.821659, 5.642783, 41.54704], [5.642841, 2.821283, 25.587374], [5.642841, 2.821283, 33.567207], [5.642841, 2.821283, 41.54704], [2.821341, 0.000217, 21.597458], [2.821341, 0.000217, 29.577291], [2.821341, 0.000217, 37.557124], [2.821341, 0.000217, 45.536957], [0.000159, 2.821717, 29.577291], [0.000159, 2.821717, 37.557124], [0.000159, 2.821717, 45.536957]]}, "structure_after_relaxing_A": {"symbols": ["O", "O", "O", "O", "O", "O", "O", "O", "O", "O", "O", "O", "O", "O", "O", "O", "O", "O", "O", "O", "O", "O", "O", "O", "O", "O", "O", "O", "O", "O", "O", "O", "O", "Sn", "Sn", "Sn", "Sn", "Sn", "Sn", "Sn", "Sn", "Sn", "Sn", "Sn", "Ca", "Ca", "Ca", "Ca", "Ca", "Ca", "Ca", "Ca", "Ca", "Ca", "Ca", "O", "O", "O", "O", "O", "O", "O", "O", "O", "O", "O", "O", "O", "O", "O", "O", "O", "O", "O", "O", "O", "O", "O", "O", "O", "O", "O", "O", "O", "O", "O", "O", "O", "O", "O", "O", "O", "O", "O", "Ta", "Ta", "Ta", "Ta", "Ta", "Ta", "Ta", "Ta", "Ta", "Ta", "Ta", "Ta", "Ta", "K", "K", "K", "K", "K", "K", "K", "K", "K", "K", "K", "K", "K"], "cell": [[5.643, 0.0, 0.0], [0.0, 5.643, 0.0], [0.0, 0.0, 47.531915]], "positions": [[1.26566, 1.620286, 47.418081], [1.133574, 1.678957, 7.433185], [1.133288, 1.675018, 15.262218], [3.955074, 1.142543, 8.274058], [3.938658, 1.135661, 16.119335], [1.634289, 4.400638, 47.423045], [1.687926, 4.500457, 7.433185], [1.681378, 4.502276, 15.290137], [4.509426, 3.964043, 8.274058], [4.499414, 3.973683, 16.153287], [0.508967, 0.181829, 1.986007], [0.583394, 0.215783, 9.817026], [0.556772, 0.236051, 17.6567], [2.353368, 2.965301, 1.96468], [2.238106, 3.037283, 9.817026], [2.243951, 3.013809, 17.647381], [1.12952, 1.681486, 4.335755], [1.133574, 1.678957, 12.200868], [1.025264, 1.738282, 19.988994], [3.932304, 1.117899, 3.516573], [3.955074, 1.142543, 11.359995], [3.951951, 1.178329, 19.227878], [1.694113, 4.500399, 4.325201], [1.687926, 4.500457, 12.200868], [1.53917, 4.401495, 19.921424], [4.527644, 3.939271, 3.511973], [4.509426, 3.964043, 11.359995], [4.432063, 3.993998, 19.340137], [5.055617, 5.420182, 5.895097], [5.059606, 5.427217, 13.743837], [3.411011, 2.599885, 5.897325], [3.404894, 2.605717, 13.743837], [3.183881, 2.807689, 21.664424], [0.004978, -0.019394, 0.002312], [0.0, 0.0, 7.853621], [-0.009904, 0.011558, 15.702075], [2.8215, 2.8215, 7.853621], [2.817599, 2.818874, 15.699772], [-0.017562, -0.000969, 3.939715], [0.0, 0.0, 11.780432], [-0.010616, 0.017317, 19.613153], [2.837416, 2.819116, 3.943457], [2.8215, 2.8215, 11.780432], [2.748906, 2.793585, 19.623648], [2.839013, 5.409742, 1.930854], [2.88432, 5.371739, 9.817026], [2.857695, 5.3676, 17.668149], [5.612774, 2.581919, 1.931861], [5.58018, 2.550239, 9.817026], [5.566422, 2.590203, 17.726866], [2.752817, 0.268172, 5.885972], [2.75868, 0.271261, 13.743837], [0.06807, 3.090019, 5.889212], [0.06282, 3.092761, 13.743837], [-0.013869, 3.106837, 21.535238], [1.372689, 1.44778, 23.470359], [1.410542, 1.410984, 31.571727], [1.41114, 1.416377, 39.542291], [4.225785, 1.399138, 23.709432], [4.232042, 1.410516, 31.572771], [4.231238, 1.41654, 39.555723], [4.054302, 1.30226, 0.330118], [1.389098, 4.18989, 23.460717], [1.410958, 4.232484, 31.571727], [1.411648, 4.236183, 39.54241], [4.252976, 4.210453, 23.714596], [4.232458, 4.232016, 31.572771], [4.230792, 4.236008, 39.555805], [4.362321, 4.053607, 0.340502], [0.084062, 5.638067, 25.596633], [0.000791, 5.642948, 33.567207], [0.020839, 5.650122, 41.540947], [2.762754, 2.81968, 25.593109], [2.820709, 2.821448, 33.567207], [2.797435, 2.828412, 41.542712], [1.418344, 1.414093, 27.609791], [1.410542, 1.410984, 35.562688], [1.412857, 1.425924, 43.569877], [4.240824, 1.414827, 27.562511], [4.232042, 1.410516, 35.561644], [4.230957, 1.428946, 43.489774], [1.418929, 4.235669, 27.61051], [1.410958, 4.232484, 35.562688], [1.413412, 4.239934, 43.569014], [4.238038, 4.237554, 27.563909], [4.232458, 4.232016, 35.561644], [4.22478, 4.242852, 43.488698], [5.408345, -0.111834, 21.686449], [5.636342, 0.000922, 29.578412], [5.642209, 5.2e-05, 37.557124], [5.522356, 0.002261, 45.496774], [2.836869, 2.822113, 29.577925], [2.822291, 2.821552, 37.557124], [2.946365, 2.823732, 45.549004], [-0.013946, 0.087126, 23.599868], [0.0, 0.0, 31.572249], [0.001512, 0.00382, 39.559586], [2.850772, 2.893262, 23.592914], [2.8215, 2.8215, 31.572249], [2.820106, 2.825298, 39.544975], [2.761839, 2.812451, -0.01772], [0.009625, 0.000856, 27.588753], [0.0, 0.0, 35.562166], [-0.004359, 0.023582, 43.555012], [2.822283, 2.822296, 27.586344], [2.8215, 2.8215, 35.562166], [2.833038, 2.844804, 43.519814], [2.825724, 5.659451, 25.610891], [2.821659, 5.642783, 33.567207], [2.819578, 5.654184, 41.539185], [5.655365, 2.843799, 25.614431], [5.642841, 2.821283, 33.567207], [5.646373, 2.832379, 41.539374], [2.804931, 0.09373, 21.62356], [2.826408, 0.000567, 29.583533], [2.821341, 0.000217, 37.557124], [2.817922, 0.037782, 45.492645], [0.001428, 2.822064, 29.58315], [0.000159, 2.821717, 37.557124], [-0.005413, 2.860747, 45.496992]]}}, "run_times": ["r²SCAN relaxation of a strained layer in the DFT code, 4 runs (20 atoms): 20 to 86 s each on 16 vCPUs (AMD EPYC, Intel Xeon).", "r²SCAN bands and permittivity of a strained layer in the DFT code, 2 runs (20 atoms): 50 to 67 s each on 16 vCPUs (AMD EPYC).", "r²SCAN, HSE06, dielectric-dependent hybrid and spin–orbit levels of a strained layer in the DFT code, 2 runs (20 atoms): 105 to 122 s each on 16 vCPUs (AMD EPYC, Intel Xeon).", "r²SCAN relaxation of the superlattice (120 atoms): 176 s on 16 vCPUs (AMD EPYC)."]}